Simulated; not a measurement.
{"formula": "Mg2VO3(PO4)", "space_group": "Cm", "property": "Pockels effect", "method": {"name": "r²SCAN perturbation theory for χ⁽²⁾, the Raman tensors, the Born charges and the vibrations at Γ, in a clamped cell at 0 K and at low optical frequency", "program": "The DFT code, with our own scripts for combining those by Veithen, Gonze and Ghosez's formula", "known_error": "In our tests on ten bulk crystals with gaps over 1.5 eV in r²SCAN, a main entry was typically 16% from the measured one and 0.6 to 1.3 times it, but three or four times off against films of AlN and GaN, and other entries were rougher."}, "notes": ["r is in Voigt's notation, with x along a, y along b and z normal to both. Symmetry gives the entries that aren't listed, and all change sign in the inverted crystal.", "Each largest value is over all polarisations of the light and directions of the field. The field's sense, which isn't given, is the one that makes r positive, and its parts' signs follow that.", "A field E changes the refractive index n by −n³rE/2.", "The electrons' and the ions' parts are given for the six largest entries only.", "The remaining notes are on the crystal's structure and ground state.", "In our tests on thirteen oxides of pentavalent V, the gap in r²SCAN was from 13% narrower than the measured one to 30% wider, and more often wider."], "structure": {"cell": {"a": 6.391, "b": 8.445, "c": 4.736, "beta": 103.15}, "sites": [["Mg", "4b", 0, 0.1893, 0], ["V", "2a", 0.2606, 0, 0.5975], ["P", "2a", 0.7276, 0, 0.4051], ["O", "2a", 0.1166, 0, 0.2489], ["O", "2a", 0.5243, 0, 0.5332], ["O", "2a", 0.9124, 0, 0.6813], ["O", "4b", 0.227, 0.3504, 0.2229], ["O", "4b", 0.2613, 0.169, 0.7904]], "relaxed_in": "r²SCAN", "starting_structure": "a calculated one from the Open Quantum Materials Database"}, "values": {"largest_r_pm_per_V": 4.52, "largest_n3r_pm_per_V": 29.7, "largest_n3r_over_the_permittivity_along_the_field_pm_per_V": 2.13, "of_the_largest_r": {"light_polarised": "at θ = 75° from z and φ = 180° from x", "field": "at θ = 61° from z and φ = 180° from x", "electrons_part_pm_per_V": 3.37, "ions_part_pm_per_V": 1.15, "clamped_permittivity_along_the_field": 14.1, "vibrations_that_give_most": [{"frequency_cm-1": 222, "part_pm_per_V": 1.06, "kinetic_energy": "61% on Mg, 25% on O and 12% on V"}, {"frequency_cm-1": 829, "part_pm_per_V": 1.04, "kinetic_energy": "93% on O"}, {"frequency_cm-1": 270, "part_pm_per_V": -0.57, "kinetic_energy": "47% on O, 29% on Mg and 17% on V"}]}, "of_the_largest_n3r_over_the_permittivity": {"light_polarised": "at θ = 76° from z and φ = 180° from x", "field": "at θ = 45° from z and φ = 180° from x", "refractive_index": 1.874, "r_pm_per_V": 4.35, "electrons_part_pm_per_V": 3.08, "ions_part_pm_per_V": 1.27, "clamped_permittivity_along_the_field": 13.4, "vibrations_that_give_most": [{"frequency_cm-1": 222, "part_pm_per_V": 1.03, "kinetic_energy": "61% on Mg, 25% on O and 12% on V"}, {"frequency_cm-1": 829, "part_pm_per_V": 0.93, "kinetic_energy": "93% on O"}]}, "r_pm_per_V": {"r11": -3.58, "r13": 2.16, "r51": 1.41, "r31": 1.33, "r33": 1.3, "r21": 1.12, "r62": 1.0, "r23": -0.79, "r53": -0.17, "r42": -0.05}, "electrons_parts_pm_per_V": {"r11": -2.83, "r13": 1.06, "r51": 1.11, "r31": -0.2, "r33": 1.28, "r21": -0.11}, "ions_parts_pm_per_V": {"r11": -0.75, "r13": 1.1, "r51": 0.3, "r31": 1.52, "r33": 0.02, "r21": 1.22}, "refractive_indices_for_light_polarised": {"along b": 1.77, "at θ = 11° from z and φ = 0° from x": 1.793, "at θ = 79° from z and φ = 180° from x": 1.874}}, "ground_state": {"method": "r²SCAN", "program": "dft", "energy_above_hull_meV_per_atom": 8, "magnetic_order": "none"}, "notes_on_the_results": {"notes": ["The electrons' response keeps r²SCAN's own gap, which is about 3.4 eV on its k-mesh, though a mesh can miss the band edges. The cell is clamped, as above its acoustic resonances, so the part that a piezoelectric strain adds is left out.", "The product n³r is largest for about the same light and field as r."]}, "run_times": {"this_property": ["r²SCAN DFPT Raman tensors and χ⁽²⁾ with their ground state (11 atoms, 36 k-points, 4×4×4 k-mesh for the density and further k-points of its own for the field's response): 33 s on 16 vCPUs (AMD EPYC).", "r²SCAN DFPT Γ-point phonons, permittivity and Born charges with their ground state (11 atoms, 80 k-points, further k-points of its own for the field's response): 26 s on 16 vCPUs (AMD EPYC).", "Together these used 16 vCPU-minutes."]}}